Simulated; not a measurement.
{"formula": "Y5Mo2O12", "space_group": "Pmn2_1", "property": "Bader charges", "method": {"name": "r²SCAN+U (U = 2.7 eV on Mo), with Bader's analysis of the density", "program": "our DFT code", "known_error": "In our tests on over 100 crystals, our DFT code's and VASP's mean charges of an element differed by 0.01 e in the median, and by about 0.3 e at most, in perchlorates, where our DFT code's match a calculation with all the electrons."}, "notes": ["Sites are numbered by element in the order of the structure's list, and are given only where an element's atoms differ by 0.05 e or more.", "A Bader charge is not an oxidation state: in a salt it's usually smaller, and in an alloy it also counts how the atoms share the space.", "Our own script averages the atoms' charges, and gives any maximum of the density on a bond between two like atoms of a non-metal or metalloid to those atoms.", "The remaining notes are on the crystal's structure and ground state.", "The gap in r²SCAN+U may be too narrow, but a U on Mo or W can also open a gap in a crystal that is really a metal.", "r²SCAN+U can choose the wrong magnetic order, or give one to a crystal that really has none.", "With a U, an order of the d orbitals can distort a crystal far more than it really does."], "caution": "The crystal's structure or ground state is in some doubt; see the notes after the results.", "values": {"mean_charges_e": {"Y": 2.25, "Mo": 2.41, "O": -1.34}, "charges_of_unlike_sites_e": {"Y1": 2.29, "Y2": 2.26, "Y3": 2.23, "Mo1": 2.3, "Mo2": 2.51, "O1": -1.21, "O2": -1.33, "O3": -1.31, "O4": -1.21, "O5": -1.45, "O6": -1.45, "O7": -1.26, "O8": -1.34}, "mean_basin_volumes_Å3": {"Y": 12.6, "Mo": 9.5, "O": 14.1}}, "structure": {"cell": {"a": 11.67, "b": 7.472, "c": 5.772}, "sites": [["Y", "2a", 0, 0.1232, 0], ["Y", "4b", 0.1876, 0.3544, 0.4943], ["Y", "4b", 0.1947, 0.8887, 0.5014], ["Mo", "2a", 0, 0.621, 0.7604], ["Mo", "2a", 0, 0.6279, 0.209], ["O", "2a", 0, 0.4242, 0.9853], ["O", "2a", 0, 0.4377, 0.4829], ["O", "2a", 0, 0.8044, 0.4912], ["O", "2a", 0, 0.8278, 0.9914], ["O", "4b", 0.1531, 0.1207, 0.2496], ["O", "4b", 0.1565, 0.1249, 0.7465], ["O", "4b", 0.1591, 0.6253, 0.2508], ["O", "4b", 0.1685, 0.6265, 0.732]], "relaxed_in": "r²SCAN+U (U = 2.7 eV on Mo)", "starting_structure": "a calculated one from the Open Quantum Materials Database"}, "ground_state": {"method": "r²SCAN+U", "program": "our DFT code", "energy_above_hull_meV_per_atom": 0, "magnetic_order": "antiferromagnetic"}, "notes_on_the_results": {"notes": ["The remaining notes are on the crystal's structure and ground state.", "The crystal's relaxation began in space group Pmmn with 38 atoms in the primitive cell, and didn't keep that symmetry.", "A U works against bonds between atoms of Mo or W, and favours moments in their place: in our tests with r²SCAN, it removed the pairs of MoO₂'s measured structure, and took the real La₂Mo₂O₇ from 9 to 67 meV per atom above the hull. Here such atoms have moments and lie near enough to bond, so those moments, the structure and any gap may be false."]}, "run_times": {"this_property": ["Our DFT code, r²SCAN+U single point with Bader charges (38 atoms, 80 k-points, spin-polarised): 3.8 min on 16 vCPUs (AMD EPYC)."]}}